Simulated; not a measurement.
{"formula": "NbZn3Ga3", "space_group": "R-3m", "property": "optical response and colour of a metal", "method": {"name": "r²SCAN", "program": "dft", "known_error": "In our tests on 21 metals, its reflectance near 633 nm missed the measured one by 4 percentage points in the median, but by 19 to 28 in copper, TiN and AuAl₂, and in an earlier test by 38 in VN."}, "notes": ["The spectrum is that of independent particles, without local fields or spin–orbit coupling. The free electrons' damping isn't calculated, but taken as 0.1 eV. The transitions between bands are smeared by 0.1 eV, and their lifetimes, which would smooth peaks and dips, are left out.", "A reflectance is a flat surface's at normal incidence, and the colour is that of its mirror reflection in daylight. They and ε are means over polarisations. The film is free-standing and has that mean ε, and the sunlight is AM1.5G. The sphere is far smaller than the wavelength, and a value for a range is a mean over photon energy. The dip is the lowest clear local minimum from 390 to 750 nm, and its place is only rough.", "The lowest plasmon is taken as the first energy at which ε₁ rises through zero with an ε₂ under 2, or under 5 if that zero is sharp. The strongest peak of energy loss can lie far higher. Over 8 eV ε₁ often grazes zero, so the plasmon can be many eV wide, and another zero could have counted. Its energy hasn't been tested against measurement."], "structure": {"cell": {"a": 5.415, "c": 13.824}, "sites": [["Nb", "3a", 0, 0, 0], ["Zn", "9d", 0.5, 0, 0.5], ["Ga", "9e", 0.5, 0, 0]], "relaxed_in": "r²SCAN", "starting_structure": "a calculated one from the Materials Project"}, "values": {"unscreened_plasma_energy_of_free_electrons_eV": 5.66, "least_unscreened_plasma_energy_over_polarisations_eV": 4.92, "polarisation_of_plasmon_and_onset": "across c", "lowest_plasmon_eV": 14.31, "interband_onset_eV": null, "reflectance_percent": {"450 nm": 46, "550 nm": 44, "633 nm": 37, "650 nm": 37}, "permittivity_at_633_nm": {"ε1": 8.2, "ε2": 11}, "dip_in_reflectance": {"wavelength_nm": 670, "reflectance_percent": 37}, "interband_ε2": {"0.5 eV": 34, "0.75 eV": 32, "1 eV": 18, "1.25 eV": 10, "1.5 eV": 8.2, "2 eV": 11, "3 eV": 22, "5 eV": 12}, "colour_CIELAB": {"L*": 71, "a*": -3, "b*": -5, "C*": 6}, "sunlight_absorbed_by_an_opaque_piece_percent": 46, "daylight_through_a_10_nm_film_percent": 29, "width_of_hyperbolic_range_eV": 0.0, "absorption_of_a_small_sphere_in_water_um2_per_um3": {"400 to 700 nm": 10, "700 to 1350 nm": 9.3}, "mean_interband_ε2_from_800_to_2500_nm": 20}, "ground_state": {"method": "r²SCAN", "program": "dft", "energy_above_hull_meV_per_atom": 0, "magnetic_order": "none"}, "notes_on_the_results": {"notes": ["The free electrons' plasma energy is 5.66 eV (6.0 across c and 4.9 along c). The plasmon is given for light polarised across c, where the crystal conducts best. That polarisation's ε₁ first rises through zero at 1.66 eV, but with an ε₂ of 9.0 that is too damped to count as a plasmon. The lowest zero that is sharp, or has little loss, is the plasmon at 14.31 eV.", "Up to 8 eV, the mean ε₂ of the transitions between bands has local peaks of 36 at 0.6 eV and 24 at 3.6 eV. For light polarised across c, the ε₂ of the transitions between bands is already over 1 at 0.3 eV, the lowest energy that is looked at, so no onset is given. A clear window, in which it stays under 1 just above the plasmon, is looked for only where the plasmon lies under 5 eV.", "At 633 nm, depending on the polarisation, it reflects 36% across c and 41% along c, a contrast of 5 points.", "Between 0.5 and 5 eV, a small sphere of it in water absorbs with its most prominent peak at 1.55 eV, where its cross-section for each volume is 15 μm² per μm³ and ε is −3.1 + 9.0i for the polarisation that absorbs most. By 5 eV that cross-section has risen further, to 43. The sphere's plasmon needs ε₁ near −3.5 and a small ε₂.", "From 1.27 eV to 1.66 eV, ε₁ is negative for one polarisation and positive for another, and that is the widest of several such stretches. But to count as hyperbolic it has to be larger in size than ε₂ in both, and no such range is 0.05 eV wide. Within that stretch it comes nearest at 1.50 eV, where ε is −4.7 + 9.0i across c and 5.1 + 9.5i along c."]}, "run_times": {"this_property": ["r²SCAN single point with independent-particle optics (7 atoms, 8×8×8 k-mesh, 41 empty bands): 17 min on 4 vCPUs (AMD EPYC)."]}}